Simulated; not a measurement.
{"formula": "C12H16FeN2O8", "space_group": "C2/m", "property": "relaxed structure and formation energy", "method": {"name": "r²SCAN+rVV10", "program": "dft", "known_error": "On molecular and organic crystals with hydrogen in our tests, none with a Hubbard U, it put 14 formation energies 0.1 eV per atom below their measured enthalpies, and made volumes 5% too small, on average. Its competing phases and elements may have used any of our builds. Put on one zero, their energies agreed within 0.13 meV per atom in nine of ten, but about one magnetic run in fifty ended in another state."}, "notes": ["The hull is built from a list of measured and predicted phases of these elements, in the same method. Most of those were relaxed by a learned potential and then loosely by DFT, which in a few left the potential's cell as it was.", "In our tests the cohesive energies of 22 transition metals missed by 0.4 eV per atom on average, and a compound carries its elements' errors in proportion.", "The formation energy leaves out zero-point energy, which matters with so much hydrogen.", "The cohesive energy is relative to free atoms, and not to free molecules.", "An organic compound can lie far above the hull and still keep, since its bonds change only over high barriers.", "The groups are judged by their atoms' distances, and leave out bonds to metals.", "A label such as H1 counts that element's sites, in the structure's order.", "The formation energy is relative to N₂ molecules, H₂ molecules, ferromagnetic bcc Fe, graphite and O₂ molecules.", "Our list of phases has no other structure of this formula, so none was compared.", "Its gap is called direct or indirect in the zone of the magnetic cell, which is twice as large as the crystal's primitive cell and folds its bands.", "Without a U, the gap in r²SCAN+rVV10 of a compound with moments on an open d shell can be several times too narrow.", "r²SCAN+rVV10 can choose the wrong magnetic order, or give one to a crystal that really has none."], "caution": "Some of these results are doubtful; see the notes after them.", "values": {"formation_energy_eV_per_atom": -0.545, "energy_above_hull_meV_per_atom": 152, "cohesive_energy_eV_per_atom": 4.83, "band_gap_eV": 0.94, "gap_is_direct": true, "least_direct_gap_eV": 0.94, "density_g_per_cm3": 1.79, "volume_Å3_per_atom": 8.84, "magnetic_order": "antiferromagnetic", "kind_of_order_is_decided_in_this_method": false, "net_moment_μB_per_formula_unit": 0.0, "covalent_groups_of_non_metals_per_formula_unit": {"C6H4NO2": 2, "H2O": 4}, "dimensions_of_bonding": 0, "is_polar": false, "nearest_neighbours_Å": {"H–O": 0.98, "H–C": 1.08, "C–O": 1.26, "N–C": 1.34, "C–C": 1.38, "Fe–O": 2.12}, "neighbours": {"N": "2 C at 1.34 and 1.35 Å (118° apart) and 1 Fe at 2.13 Å", "H1, H2, H3 and H4": "1 C at 1.08 to 1.09 Å", "H5 and H6": "1 O at 0.98 to 0.99 Å, facing 1 O at 1.68 to 1.69 Å (O–H···O 162 to 174°)", "Fe": "4 O at 2.12 Å and 2 N at 2.13 Å [FeO₄N₂ octahedron]", "C1 and C4": "1 H at 1.08 to 1.09 Å, 1 N at 1.34 to 1.35 Å and 1 C at 1.38 to 1.39 Å (N–C–C 123°)", "C2": "2 O at 1.26 Å (125° apart) and 1 C at 1.50 Å", "C3": "3 C (2 at 1.39 and 1 at 1.50 Å)", "C5 and C6": "1 H at 1.08 Å and 2 C at 1.38 to 1.39 Å (C–C–C 118 to 119°)", "O1 and O2": "1 C at 1.26 Å", "O3": "2 H at 0.98 and 0.99 Å (108° apart) and 1 Fe at 2.12 Å"}, "lowest_mixture_of_other_formulas": [{"formula": "(NH4)2CO3·H2O", "space_group": "Pnma", "share_of_atoms": 0.363, "formation_energy_eV_per_atom": -0.855, "structure_is_from": "OQMD"}, {"formula": "C", "share_of_atoms": 0.286}, {"formula": "H2O", "space_group": "R-3", "share_of_atoms": 0.231, "formation_energy_eV_per_atom": -1.067, "structure_is_from": "the Materials Project"}, {"formula": "Fe3O4", "space_group": "Fd-3m", "share_of_atoms": 0.06, "formation_energy_eV_per_atom": -1.677, "structure_is_from": "the Materials Project"}, {"formula": "NH3·H2O", "space_group": "Pbca", "share_of_atoms": 0.06, "formation_energy_eV_per_atom": -0.675}], "energy_above_that_mixture_meV_per_atom": 152}, "measured": ["Measured at an unlisted temperature: a = 14.235 Å, b = 6.901 Å, c = 8.538 Å and β = 118.12° (Liang et al., Acta Crystallographica E, 2005; COD 2206818). The relaxed volume is 6.8% smaller. In the measured cell, the relaxed fractional coordinates put every atom but H within 0.18 Å of its measured place, and every H within 0.35 Å. A measured place of H is often rough, above all where it was found with X-rays, which hardly see H and put it too near the atom that it is bonded to.", "Measured: volume 9.48 Å³/atom (293 K, diffraction)."], "structure": {"cell": {"a": 13.939, "b": 6.61, "c": 8.437, "beta": 117.49}, "sites": [["N", "4i", 0.1492, 0, 0.2395], ["H", "4i", 0.07, 0, 0.3959], ["H", "4i", 0.2451, 0, 0.111], ["H", "4i", 0.4154, 0, 0.6861], ["H", "4i", 0.418, 0, 0.3873], ["H", "8j", 0.0985, 0.1625, 0.827], ["H", "8j", 0.1095, 0.3194, 0.9781], ["Fe", "2a", 0, 0, 0], ["C", "4i", 0.1482, 0, 0.3973], ["C", "4i", 0.2313, 0, 0.7287], ["C", "4i", 0.2417, 0, 0.5601], ["C", "4i", 0.2462, 0, 0.2407], ["C", "4i", 0.3417, 0, 0.5605], ["C", "4i", 0.3431, 0, 0.3967], ["O", "4i", 0.1365, 0, 0.712], ["O", "4i", 0.3163, 0, 0.876], ["O", "8j", 0.06, 0.224, 0.888]], "relaxed_in": "r²SCAN+rVV10", "before_relaxation": {"source": "a measured one from the Crystallography Open Database", "space_group": "C2/m", "cell": {"a": 14.235, "b": 6.901, "c": 8.538, "beta": 118.12}, "sites": [["N", "4i", 0.1509, 0, 0.2518], ["H", "4i", 0.0822, 0, 0.4041], ["H", "4i", 0.2494, 0, 0.1519], ["H", "4i", 0.3994, 0, 0.6806], ["H", "4i", 0.4056, 0, 0.4132], ["H", "8j", 0.096, 0.17, 0.848], ["H", "8j", 0.098, 0.308, 0.968], ["Fe", "2a", 0, 0, 0], ["C", "4i", 0.1482, 0, 0.4064], ["C", "4i", 0.2273, 0, 0.7371], ["C", "4i", 0.2396, 0, 0.5705], ["C", "4i", 0.2464, 0, 0.2584], ["C", "4i", 0.3368, 0, 0.5732], ["C", "4i", 0.3406, 0, 0.4144], ["O", "4i", 0.1342, 0, 0.7164], ["O", "4i", 0.3106, 0, 0.8836], ["O", "8j", 0.0611, 0.2199, 0.8967]]}}, "notes_on_the_results": {"notes": ["DFT reaches this structure both by itself and after a learned potential has taken the relaxation's first steps. No distortion of lower symmetry was looked for, except any that an order of spins or orbitals brings, so the crystal may be unstable against one.", "Its volume ends 7% smaller than in the measured structure from which it began. The calculation leaves out thermal and zero-point expansion.", "The strongest bonds, judged by their lengths, form separate FeC₁₂O₈N₂H₁₆ groups, and the shortest contact between those is H–O at 1.68 Å. Between atoms other than H it is O–O at 2.65 Å.", "The magnetic order is undecided, since the lowest states are too close to rank with confidence.", "The gap depends on the order: in r²SCAN+rVV10 and on the same k-points, another state, with a net moment of 4.0 μB per formula unit, has a gap that is 0.10 eV narrower."]}, "run_times": {"relaxation_and_ground_state": ["The learned potential PET-OMat, first guess at the structure, which DFT may not use (39 atoms): 25 s on 4 vCPUs (AMD EPYC).", "r²SCAN+rVV10 single point, 15 runs: from 3 s (39 atoms, 36 k-points, light settings) to 24 s (39 atoms, 128 k-points, spin-polarised) on 16 vCPUs (AMD EPYC), summing to 3.1 min.", "r²SCAN+rVV10 relaxation, 12 runs: from 12 s (39 atoms, 128 k-points, 2 steps) to 45 s (39 atoms, 60 k-points, spin-polarised, 9 steps) on 16 vCPUs (AMD EPYC), summing to 5.2 min.", "r²SCAN+rVV10 single point (39 atoms, 30 k-points, spin-polarised): 33 s on 16 vCPUs (AMD EPYC).", "r²SCAN+rVV10 single point with band energies, 2 runs (78 atoms, 64 k-points, spin-polarised): 36 s (bands at 5 k-points) and 94 s (bands at 77 k-points) on 16 vCPUs (AMD EPYC).", "Together these used 3.0 vCPU-hours."]}}